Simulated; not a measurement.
{"formula": "Ag2SnSe2", "space_group": "R-3m", "property": "relaxed structure and formation energy", "method": {"name": "r²SCAN", "program": "dft", "known_error": "On compounds other than oxides and halides in our tests, it missed measured formation enthalpies by 0.06 eV per atom and volumes by 1.6% on average. Its competing phases and elements may have used any of our builds. Put on one zero, their energies agreed within 0.13 meV per atom in nine of ten, but about one magnetic run in fifty ended in another state."}, "notes": ["A learned potential took the relaxation's first steps, and DFT finished it. No distortion of lower symmetry was looked for, except any that an order of spins or orbitals brings, so the crystal may be unstable against one.", "The values with spin–orbit coupling rest on a further run, with no atom moved. All the others leave it out.", "The hull is built from a list of measured and predicted phases of these elements, in the same method. Most of those were relaxed by a learned potential and then loosely by DFT, which in a few left the potential's cell as it was.", "In our tests the cohesive energies of 22 transition metals missed by 0.4 eV per atom on average, and a compound carries its elements' errors in proportion.", "The states at the Fermi level are averaged over about 0.1 eV.", "The formation energy is relative to fcc Ag, grey Sn and trigonal Se.", "Our list of phases has no other structure of this formula, so none was compared.", "r²SCAN puts Cu's and Ag's filled d levels too high, so such a compound's gap is typically 0.6 to 1.1 eV too narrow, and can close."], "values": {"formation_energy_eV_per_atom": -0.184, "energy_above_hull_meV_per_atom": 89, "cohesive_energy_eV_per_atom": 2.99, "band_gap_eV": 0.0, "states_at_fermi_level_per_eV_per_atom": 0.09, "unenhanced_sommerfeld_coefficient_mJ_per_K2_per_mol_of_atoms": 0.22, "density_g_per_cm3": 7.15, "volume_Å3_per_atom": 22.88, "magnetic_order": "none", "formation_energy_with_spin_orbit_eV_per_atom": -0.177, "band_gap_with_spin_orbit_eV": 0.0, "states_at_fermi_level_with_spin_orbit_per_eV_per_atom": 0.1, "dimensions_of_bonding": 3, "is_polar": false, "nearest_neighbours_Å": {"Ag–Se": 2.72, "Sn–Se": 3.0}, "neighbours": {"Ag": "3 Se at 2.72 Å and 3 Ag at 2.88 Å", "Sn": "6 Se at 3.00 Å [SnSe₆ octahedron]", "Se": "3 Ag at 2.72 Å and 3 Sn at 3.00 Å"}, "shortest_distances_of_other_pairs_Å": {"Ag–Sn": 3.81}, "lowest_mixture_of_other_formulas": [{"formula": "Ag8SnSe6", "space_group": "Pmn2_1", "share_of_atoms": 0.6, "formation_energy_eV_per_atom": -0.212, "structure_is_from": "the Materials Project"}, {"formula": "SnSe", "space_group": "Pnma", "share_of_atoms": 0.32, "formation_energy_eV_per_atom": -0.455, "structure_is_from": "the Materials Project"}, {"formula": "Ag", "share_of_atoms": 0.08}], "energy_above_that_mixture_meV_per_atom": 89}, "structure": {"cell": {"a": 4.238, "c": 22.061}, "sites": [["Ag", "6c", 0, 0, 0.2009], ["Sn", "3a", 0, 0, 0], ["Se", "6c", 0, 0, 0.4119]], "relaxed_in": "r²SCAN", "before_relaxation": {"source": "a calculated one from the Alexandria database", "space_group": "R-3m", "cell": {"a": 4.277, "c": 22.162}, "sites": [["Ag", "6c", 0, 0, 0.2021], ["Sn", "3a", 0, 0, 0], ["Se", "6c", 0, 0, 0.4117]]}}, "notes_on_the_results": {"notes": ["Through its 3 Se, Ag shares edges with 3 Sn, and corners with 6 Ag (Ag–Se–Ag 102°) and 3 Sn. Through its 6 Se, Sn shares edges with 6 Ag and 6 Sn, and corners with 6 Ag.", "No lower state came from starting with parallel spins.", "It has no gap, as the valence and conduction bands overlap, by at least 0.33 eV.", "With spin–orbit coupling it has no gap, as the valence and conduction bands overlap by at least 0.32 eV. Without it there is none, as they overlap by at least 0.33 eV. The two overlaps come from different k-points, so a change in them needn't all be the coupling's."]}, "run_times": {"relaxation_and_ground_state": ["The learned potential PET-MAD, first guess at the structure, which DFT may not use (5 atoms): 14 s on 4 vCPUs (AMD EPYC).", "r²SCAN single point, 5 runs (5 atoms): from 7 s (100 k-points, spin-polarised) to 15 s (864 k-points) on 4 vCPUs (AMD EPYC), summing to 45 s.", "r²SCAN relaxation, 2 runs (5 atoms, 4 steps): 12 s (196 k-points) and 14 s (392 k-points) on 4 vCPUs (AMD EPYC).", "r²SCAN single point with band energies, 3 runs (5 atoms, 400 k-points): from 7 s (bands at 8 k-points) to 15 s (bands at 213 k-points) on 4 vCPUs (AMD EPYC), summing to 32 s.", "r²SCAN single point with band energies (5 atoms, 400 k-points, bands at 664 k-points): 8 s on 16 vCPUs (AMD EPYC).", "r²SCAN single point with density of states (5 atoms, 196 k-points, 1,568-point k-mesh for the density of states): 10 s on 4 vCPUs (AMD EPYC).", "r²SCAN+SOC single point with density of states (5 atoms, 196 k-points, 1,568-point k-mesh for the density of states): 13 s on 16 vCPUs (AMD EPYC).", "r²SCAN+SOC single point with band energies (5 atoms, 196 k-points, bands at 10 k-points): 17 s on 4 vCPUs (AMD EPYC).", "Together these used 15 vCPU-minutes."]}}